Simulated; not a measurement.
{"formula": "SrBAsO5", "space_group": "P3_121", "property": "Seebeck coefficient against doping and temperature", "of": {"carriers": "holes"}, "method": {"name": "Boltzmann equation at a constant relaxation time, on r²SCAN's bands with spin–orbit coupling", "program": "The DFT code and BoltzTraP2 26.3.1", "known_error": "In our only tests with gaps over 1 eV in r²SCAN, on three oxides and TiCoSb, whose gaps reach 2.2 eV, it fell short of all 14 measured coefficients, typically by a third."}, "notes": ["BoltzTraP2 interpolated the bands from 238 k-points that symmetry leaves distinct, and misses further points near the edges by about 1 meV.", "Each mass is that of one parabolic band with as many holes and the same conductivity or Seebeck coefficient.", "While one sign of carrier conducts, the coefficient depends on how the relaxation time changes with energy, and not on its length. The second set of values has scattering in proportion to the density of states, which in doped crystals missed measurements by more, nearly always falling short, and sometimes had the wrong sign.", "The highest power factor is sought among the dopings of 10¹⁷ to 10²¹ per cm³ that give the coefficient the carriers' own sign, and leave the Fermi level within 0.5 eV of the gap.", "Doping only moves the Fermi level in the static crystal's bands, which is crude at 10²¹ per cm³. Phonon drag and polarons are left out, and whether the crystal can be so doped or so heated isn't calculated.", "The remaining notes are on the crystal's structure and ground state.", "The gap in r²SCAN is typically 20 to 30% too narrow, by our tests."], "caution": "Some of these results are doubtful; see the notes after them.", "structure": {"cell": {"a": 7.049, "c": 6.962}, "sites": [["Sr", "3a", 0.3933, 0, "1/3"], ["B", "3a", 0.8988, 0, "1/3"], ["As", "3b", 0.4105, 0, "5/6"], ["O", "3b", 0.9685, 0, "5/6"], ["O", "6c", 0.145, 0.6, 0.3284], ["O", "6c", 0.153, 0.3371, 0.0235]], "relaxed_in": "r²SCAN", "starting_structure": "a guess, made by putting other elements into another crystal's structure, and relaxing or resizing it with learned potentials"}, "values": {"net_doping_per_cm3": [1e+18, 1e+19, 1e+20, 1e+21], "seebeck_coefficient_microvolt_per_K": {"300 K": [692, 494, 296, 89], "600 K": [729, 530, 331, 122], "900 K": [746, 547, 348, 139]}, "seebeck_coefficient_with_scattering_by_density_of_states_microvolt_per_K": {"300 K": [696, 499, 307, 122], "600 K": [759, 560, 361, 153], "900 K": [774, 576, 376, 166]}, "seebeck_coefficient_by_axis_microvolt_per_K": {"a": {"300 K": [598, 400, 200, -4], "600 K": [643, 445, 245, 35], "900 K": [668, 470, 270, 64]}, "c": {"300 K": [694, 496, 297, 90], "600 K": [730, 531, 332, 122], "900 K": [746, 548, 348, 139]}}, "conductivity_over_relaxation_time_1e18_per_ohm_m_s": {"300 K": [0.017, 0.17, 1.7, 16], "600 K": [0.016, 0.16, 1.6, 16], "900 K": [0.016, 0.16, 1.5, 15]}, "conductivity_over_relaxation_time_by_axis_1e18_per_ohm_m_s": {"a": {"300 K": [0.00054, 0.0054, 0.048, 0.16], "600 K": [0.00025, 0.0025, 0.023, 0.12], "900 K": [0.00016, 0.0016, 0.016, 0.094]}, "c": {"300 K": [0.05, 0.5, 5.0, 49], "600 K": [0.048, 0.48, 4.8, 47], "900 K": [0.046, 0.46, 4.6, 45]}}, "fermi_level_below_the_valence_band_top_eV": {"300 K": [-0.15, -0.09, -0.02, 0.07], "600 K": [-0.34, -0.22, -0.09, 0.06], "900 K": [-0.53, -0.36, -0.17, 0.05]}, "conductivity_mass_in_electron_masses": {"300 K": [1.7, 1.7, 1.7, 1.7], "600 K": [1.7, 1.7, 1.7, 1.8], "900 K": [1.8, 1.8, 1.8, 1.9]}, "seebeck_mass_in_electron_masses": {"300 K": [4.7, 4.7, 4.6, 3.2], "600 K": [3.1, 3.1, 3.0, 2.3], "900 K": [2.3, 2.3, 2.3, 1.8]}, "highest_power_factor_over_relaxation_time_1e10_W_per_m_K2_s": {"300 K": 20, "600 K": 28, "900 K": 32}, "doping_at_that_power_factor_per_cm3": {"300 K": 4e+20, "600 K": 5e+20, "900 K": 6e+20}, "seebeck_coefficient_at_that_power_factor_microvolt_per_K": {"300 K": 178, "600 K": 187, "900 K": 190}, "gap_of_these_bands_eV": 4.27}, "ground_state": {"method": "r²SCAN", "program": "dft", "energy_above_hull_meV_per_atom": 0, "magnetic_order": "none"}, "notes_on_the_results": {"notes": ["The bands have a gap of 4.27 eV, against a gap of 4.27 eV without spin–orbit coupling.", "Within 0.3 eV of their top, the valence bands have maxima at Γ (one valley).", "The values without an axis are for grains of all orientations side by side. It can conduct under 5% as well in the plane of a and b as it does at best, so the coefficient there is of little use."]}, "run_times": {"this_property": ["r²SCAN+SOC single point with band energies, 3 runs (24 atoms, 48 k-points): from 32 s (bands at 24 k-points) to 2.8 min (bands at 151 k-points) on 16 vCPUs (AMD EPYC), summing to 4.7 min.", "BoltzTraP2, band interpolation and Boltzmann transport (24 atoms, 16 bands, 238 irreducible k-points): 5 s on 4 vCPUs (AMD EPYC).", "BoltzTraP2, band interpolation and search for valleys (24 atoms, 16 bands, 238 irreducible k-points): 2 s on 4 vCPUs (AMD EPYC).", "Together these used 75 vCPU-minutes."]}}